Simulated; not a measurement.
{"formula": "Y3ScTe4", "space_group": "Cmmm", "property": "plasma frequency and Fermi velocity", "method": {"name": "r²SCAN+rVV10", "program": "The DFT code and BoltzTraP2 26.3.1", "known_error": "In our tests on 28 metals, its plasma frequencies missed the measured ones by 13% in the median and were mostly too high, most of all in the magnets Fe and FeSn, at 1.7 and 2.6 times the measured."}, "notes": ["BoltzTraP2 interpolated the bands from 2662 irreducible k-points. The sums over the Fermi surface are at 300 K, without spin–orbit coupling. The plasma frequency is Drude's, unscreened. All electrons are taken to have one mean free path λ, which isn't calculated. Correlations that make electrons heavier are left out."], "values": {"plasma_frequency_eV": 5.09, "rms_fermi_velocity_1e5_m_per_s": 6.73, "resistivity_times_mean_free_path_1e-16_ohm_m2": 13.4, "lowest_plasma_frequency_eV": 5.05, "highest_plasma_frequency_eV": 5.13, "resistivity_times_mean_free_path_along_best_axis_1e-16_ohm_m2": 13.2, "resistivity_times_mean_free_path_along_worst_axis_1e-16_ohm_m2": 13.6}, "structure": {"cell": {"a": 8.595, "b": 12.153, "c": 4.293}, "sites": [["Y", "2a", 0, 0, 0], ["Y", "4f", 0.25, 0.25, 0.5], ["Sc", "2b", 0.5, 0, 0], ["Te", "4h", 0.2597, 0, 0.5], ["Te", "4i", 0, 0.255, 0]], "relaxed_in": "r²SCAN+rVV10", "starting_structure": "a calculated one from the Alexandria database"}, "ground_state": {"method": "r²SCAN+rVV10", "program": "dft", "energy_above_hull_meV_per_atom": 54, "magnetic_order": "none"}, "notes_on_the_results": {"notes": ["The plasma frequency is 5.13 eV along b, 5.09 along c and 5.05 along a, with a root mean square of 5.09. On their own k-mesh, these sums have 0.61 states per eV and atom at the Fermi level.", "The resistivity times λ is 13.2 × 10⁻¹⁶ Ω m² along b, 13.4 along c and 13.6 along a, with a harmonic mean of 13.4."]}, "run_times": {"this_property": ["r²SCAN+rVV10 single point with band energies, 10 runs (8 atoms, 224 k-points): from 9 s (bands at 64 k-points) to 33 s (bands at 1,331 k-points) on 16 vCPUs (AMD EPYC), summing to 2.9 min.", "BoltzTraP2, band interpolation and Boltzmann transport, 5 runs (8 atoms, 6 bands): from 4 s (64 irreducible k-points) to 41 s (2,662 irreducible k-points) on 4 vCPUs (AMD EPYC), summing to 65 s.", "Together these used 50 vCPU-minutes."]}}